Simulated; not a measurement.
{"property": "capture of carriers at a defect's level", "host": "zinc-blende GaAs", "formula": "GaAs", "space_group": "F-43m", "defect": "C on a site of As next to a vacancy of Ga", "symbol": "C_As–v_Ga", "level": "(-2/-3)", "series": ["Capture at the levels of C_As–v_Ga in zinc-blende GaAs", "Capture at the (-2/-3) level of C_As in zinc-blende GaAs, alone and with a neighbouring defect", "Capture at the (-2/-3) level of v_Ga in zinc-blende GaAs, alone and with a neighbouring defect"], "method": "Every value is calculated by DFT, and not measured, in our plane-wave PAW DFT code. Each is under its method's name: the screened hybrid HSE06; DD-r²SCAN, which is r²SCAN with a share of 1/ε∞ = 0.086 of unscreened exact exchange; the middle-range hybrid HISS; or plain r²SCAN, whose gap is too narrow. The cell has 216 sites, on r²SCAN's lattice, with one mean-value k-point and smooth cutoffs centred on 390 eV (HSE06, DD-r²SCAN, HISS and r²SCAN). The defect's runs and the band edges take large frozen cores for As. Each charge's start came from a search of many sites, shapes and spins in r²SCAN and HSE06, on an earlier build. HSE06 relaxed those starts. To find two states that a downhill path joins, one charge's structure is then given the other charge and relaxed. Each method relaxed both states at those spins, and followed each along the line through the minima, with closed shells kept unpolarised. Lower electronic states were searched for at both minima's structures, and not at the other points. The points take a looser SCF tolerance than the default, which moved a test's energy by under 0.2 meV. Where the carrier leaves its orbital on the defect, the difference of the two curves is extended as a straight line. Levels have Kumagai and Oba's correction (Phys. Rev. B 89, 195205), and count from that method's own band edges. The ions beyond the cell are added, as a second vibration that a point charge displaces, to the relaxation energies, Huang–Rhys factors, light, barriers and cross-sections. Cross-sections follow Alkauskas, Yan and Van de Walle (Phys. Rev. B 90, 075202), on each method's anharmonic curves. All take HSE06's electron–phonon coupling with the bands within 26 meV of the edge, uncorrected for the cell's charge, and a point charge's Sommerfeld factor at HSE06's harmonic mean mass. That analysis is by our own code. There is no spin–orbit coupling, dispersion term, vibrational entropy or narrowing of the gap by vibrations.", "lab_check": {"result": "This kind missed most of the marks that were set before it was compared with measurements. Only its levels passed. The figures are HSE06's, mostly for Si, Ge and GaN, and no gate oxide or silicon nitride was checked.", "levels": "Passed in HSE06 and DD-r²SCAN, and missed in the other two. 55 of 57 were found, and missed by 0.13 eV on average (10% of the gap), and by up to 0.67. DD-r²SCAN's missed by 0.13, HISS's by 0.18 and r²SCAN's by 0.28. Differences within a host missed by 0.14 eV, which is 90% of their mean size, though those over 0.2 eV had the right sign in 93% of pairs. The only three in oxides (Ga₂O₃ and ZnO) were all about 0.4 eV too shallow (34 to 71% of their depth). HSE06's gaps of GaN and AlN are 8% too narrow, and the other hybrids' 5 to 16% too wide. Oxides' gaps may be further off.", "relaxation_energies": "Missed. 20 were too large by 0.17 eV on average (53% of the measured mean), as an offset and not a factor, and the other hybrids' were larger still. In GaN about 0.07 eV of that comes from how the measured ones are defined. Changes within a host were good to 28%, and those over 0.1 eV had the right sign in 96% of pairs. Ten phonon energies were 37% too low, largely as they leave out the ions beyond the cell.", "light": "Missed. All 16 energies were too low, by 0.45 eV on average (17%; DD-r²SCAN's missed by 12% and HISS's by 11%) and by up to 1.3 in ZnO, though changes over 0.2 eV within a host all had the right sign. Ten widths in GaN were within 11% on average, but their order was unreliable.", "cross_sections": "Missed badly. 30 of 44 got a value. The 16 that release under three times their relaxation energy were off by a median factor of 10, and by up to 10⁵. The other 14 were off by a median factor of about 6,000, and by up to 10¹⁰ or more, nearly all too low, as were all 7 at attractive centres.", "barriers": "Missed. The cross-sections' own had a value for only 11, which missed by 0.02 eV on average, or as much as their size. Of the 16 classical barriers on the curves, 8 were under 0.1 eV, and the rest were 0.12 to 2.3 eV. So a high barrier or a small cross-section here doesn't show that the real capture is slow."}, "known_error": "A random sample, of 69 levels of 25 defects, was repeated in HSE06 in a cell about twice as large, at one k-point. In gaps over 2 eV the levels moved by 0.3% of the gap on average, the relaxation energies by 1.5% of their mean and the barriers by 5% of theirs. In narrower gaps those were 1.3%, 7% and 27%, the last mostly in a few cases. Cross-sections typically moved under twofold, but at worst by over 10⁵ (in Ge). By the later, fuller set of those repeats, about one in nine distances between the minima, and one in seven Huang–Rhys factors, moved by 10% or more. Searching 26 crossings in all coordinates changed their barriers by about 20% of their mean, and lowered 5 by over 0.1 eV. In a small cell, VASP's HSE06 repeated 172 sums of the two relaxation energies to 0.3% of their mean in the wider gaps, and to 0.5% in the narrower. In one more it ended in another electronic state, and was 55% higher. A barrier that rests on an extended curve is rough. Searching 61 defects again, with three times the random moves, found a lower state at 7 of their 183 stable charges (4%).", "definitions": "Q is the mass-weighted distance along the straight line from the higher charge's minimum (x = 0) to the lower's (x = 1). A charge's relaxation energy is its energy at the other's structure above its own minimum. Its phonon energy is from the cell's curvature along Q about that minimum, and its Huang–Rhys factor counts the phonons in its relaxation. A barrier on the curves is the least classical energy at which the two states meet, with the carrier at its band's edge. Tunnelling or a crossing off the line can make a real activation energy far lower, and a repulsive centre's field adds to it. Marcus's is (released − λ)²/4λ, for the mean relaxation energy λ, where the two are within twofold. A capture is inverted if it releases more than the final charge's relaxation energy. Light's energies are vertical ones, between the level and that band's edge. They're given where they lie in the gap and both charges keep the carrier on the defect, and don't show that it glows. A width is at half height, for a Gaussian. It takes one vibration along the line for all those in the cell, and so is narrower than they would give wherever soft and stiff ones both take part. A cross-section is for direct capture by many phonons alone, into one final structure, and is the coefficient over √(3kT/m), with the density-of-states mass. It leaves out capture through excited or hydrogen-like states, other vibrations, Auger capture and light, so a real one can be far larger. The carrier is taken to be in its band, though many oxides trap holes by themselves. A host's atom between the sites, with an empty site beside it, has sometimes just swung aside by about 1 Å, with its bonds whole. A small v is a vacancy.", "notes_with_values_in_HSE06_unless_they_name_another_method": ["Some of these results are doubtful; see the notes after them."], "band_gap_eV": {"HSE06": 1.35, "DD-r²SCAN": 1.35, "HISS": 1.72, "r²SCAN": 0.96}, "level_above_valence_band_eV": {"HSE06": 0.67, "DD-r²SCAN": 0.69, "HISS": 0.88, "r²SCAN": 0.52}, "distance_between_the_minima_u½Å": {"HSE06": 3.18, "DD-r²SCAN": 2.95, "HISS": 3.98, "r²SCAN": 2.16}, "longest_move_of_an_atom_Å": {"HSE06": 0.21, "DD-r²SCAN": 0.19, "HISS": 0.32, "r²SCAN": 0.09}, "part_of_each_relaxation_energy_from_ions_beyond_the_cell_eV": 0.01, "states": [{"charge": -2, "net_spin_μB": 2, "structure_in_HSE06": "One C lies 0.50 Å from a 4-fold site of As, with 3 Ga at 1.99 Å. A 4-fold site of Ga is empty, 2.96 Å from the C.", "relaxation_energy_eV": {"HSE06": 0.14, "DD-r²SCAN": 0.12, "HISS": 0.23, "r²SCAN": 0.09}, "phonon_energy_meV": {"HSE06": 11, "DD-r²SCAN": 11, "HISS": 12, "r²SCAN": 12}, "Huang_Rhys_factor": {"HSE06": 11.0, "DD-r²SCAN": 10.0, "HISS": 18.0, "r²SCAN": 6.4}}, {"charge": -3, "net_spin_μB": 1, "structure_in_HSE06": "One C lies 0.50 Å from a 4-fold site of As, with 3 Ga at 1.99 Å. A 4-fold site of Ga is empty, 2.96 Å from the C.", "relaxation_energy_eV": {"HSE06": 0.23, "DD-r²SCAN": 0.21, "HISS": 0.37, "r²SCAN": 0.12}, "phonon_energy_meV": {"HSE06": 13, "DD-r²SCAN": 14, "HISS": 14, "r²SCAN": 13}, "Huang_Rhys_factor": {"HSE06": 16.0, "DD-r²SCAN": 14.0, "HISS": 26.0, "r²SCAN": 8.0}}], "electron_capture": {"reaction": "C_As–v_Ga(-2) + e⁻ → C_As–v_Ga(-3)", "centre": "repulsive", "energy_released_eV": {"HSE06": 0.68, "DD-r²SCAN": 0.66, "HISS": 0.84, "r²SCAN": 0.43}, "barrier_on_the_curves_eV": {"HSE06": 0.16, "DD-r²SCAN": 0.16, "HISS": 0.14, "r²SCAN": 0.16}, "Marcus's_barrier_eV": {"HSE06": 0.35, "DD-r²SCAN": 0.37, "HISS": 0.25, "r²SCAN": 0.27}, "emitted_light_eV": {"HSE06": 0.46, "DD-r²SCAN": 0.45, "HISS": 0.47, "r²SCAN": 0.32}, "its_width_at_0_K_eV": {"HSE06": 0.15, "DD-r²SCAN": 0.14, "HISS": 0.18, "r²SCAN": 0.11}, "absorbed_light_that_frees_the_carrier_eV": {"HSE06": 0.82, "DD-r²SCAN": 0.78, "HISS": 1.07, "r²SCAN": 0.52}, "doubts_on_the_cross_section": "In HSE06 the capture releases over three times its relaxation energy, where one vibration gives far too little, and other routes usually take over. The coupling is that of one of several orbitals of nearly the same energy, so the carrier's own may differ.", "direct_multiphonon_cross_section_at_300_K_cm²": {"HSE06": 2.6e-20, "DD-r²SCAN": 2.6e-20, "HISS": 5.7e-20, "r²SCAN": 3.1e-20}, "its_range_among_the_hybrids_in_decades": 0.3, "in_HSE06": {"coupling_eV_per_u½Å": 0.0012, "coupling_taken_at": "C_As–v_Ga(-3)", "Sommerfeld_factor_at_300_K": 0.064, "coefficient_at_300_K_cm³_per_s": 1.2e-12, "cross_section_cm²": {"150 K": 2.2e-22, "450 K": 1.8e-19}, "its_activation_energy_near_300_K_eV": 0.15}}, "hole_capture": {"reaction": "C_As–v_Ga(-3) + h⁺ → C_As–v_Ga(-2)", "centre": "attractive", "energy_released_eV": {"HSE06": 0.67, "DD-r²SCAN": 0.69, "HISS": 0.88, "r²SCAN": 0.52}, "barrier_rests_on_an_extended_curve_in": "HSE06, DD-r²SCAN, HISS and r²SCAN", "barrier_on_the_curves_eV": {"HSE06": "0.6 to 1.0, by where the extension begins", "DD-r²SCAN": "0.8 to 1.2, by where the extension begins", "HISS": "0.5 to 1.4, by where the extension begins", "r²SCAN": 0.75}, "Marcus's_barrier_eV": {"HSE06": 0.33, "DD-r²SCAN": 0.42, "HISS": 0.28, "r²SCAN": 0.44}, "emitted_light_eV": {"HSE06": 0.53, "DD-r²SCAN": 0.57, "HISS": 0.65, "r²SCAN": 0.44}, "its_width_at_0_K_eV": {"HSE06": 0.08, "DD-r²SCAN": 0.08, "HISS": 0.09, "r²SCAN": 0.08}, "absorbed_light_that_frees_the_carrier_eV": {"HSE06": 0.89, "DD-r²SCAN": 0.9, "HISS": 1.25, "r²SCAN": 0.64}, "doubts_on_the_cross_section": "An attractive centre often captures much faster through its hydrogen-like states.", "direct_multiphonon_cross_section_at_300_K_cm²": {"r²SCAN": 3.4e-20}, "in_HSE06": {"coupling_eV_per_u½Å": 0.025, "coupling_taken_at": "C_As–v_Ga(-2)", "Sommerfeld_factor_at_300_K": 13.0}}, "agreement_between_methods": {"the_level_lies": {"in the gap's lower half": "HSE06", "in the gap's upper half": "DD-r²SCAN, HISS and r²SCAN"}, "the_electron's_capture_is": {"inverted": "HSE06, DD-r²SCAN, HISS and r²SCAN"}, "the_hole's_capture_is": {"inverted": "HSE06, DD-r²SCAN, HISS and r²SCAN"}, "range_of_λ_among_the_hybrids_as_percent_of_its_mean": 63}, "atoms_in_HSE06": {"orbital_that_takes_the_carrier": "By Löwdin's projections at x = 0.5 and one k-point, which can make like atoms differ, it has 33% on As3 (mostly p) and 13% on As2 (mostly p), and 18% on the half of the atoms that is furthest from the defect.", "bonds_and_near_distances_that_change_most_Å_from_-2_to_-3": ["As3–C1 4.382 → 4.199", "As1–As3 3.638 → 3.501", "As3–As2 3.613 → 3.527", "Ga5–As3 2.462 → 2.420", "Ga4–As2 2.459 → 2.420", "As5–Ga5 2.454 → 2.485", "As6–Ga6 2.456 → 2.486", "Ga7–As7 2.453 → 2.482", "Ga5–As4 2.454 → 2.482"], "shortest_distances_between_a_vacancy's_neighbours_Å": ["As–As 3.53 → 3.50 (4.01 in the perfect crystal)", "As–As 3.64 → 3.50 (4.01 in the perfect crystal)", "As–As 3.61 → 3.53 (4.01 in the perfect crystal)", "As–C 4.19 → 4.19 (4.01 in the perfect crystal)", "As–C 4.21 → 4.20 (4.01 in the perfect crystal)", "As–C 4.38 → 4.20 (4.01 in the perfect crystal)"], "columns": "atom | place at x = 0, in Å from the defect's middle | move to x = 1, in Å | moments at x = 0 and 1, in μB | Bader charges likewise", "nearest_atoms": ["C1 | 0.85 -0.85 -0.85 | 0.00 0.00 0.00 | 0.67 0.66 | -1.21 -1.21", "Ga1 | 1.80 0.60 -1.82 | 0.01 0.01 0.02 | 0.04 0.04 | 0.99 0.99", "Ga2 | 1.80 -1.82 0.60 | 0.00 0.02 0.01 | 0.04 0.04 | 1.00 0.99", "Ga3 | -0.60 -1.81 -1.81 | -0.01 0.01 0.01 | 0.04 0.04 | 0.99 0.99", "As1 | -2.06 2.12 -0.36 | -0.03 -0.02 -0.01 | 0.03 0.00 | -0.67 -0.64", "As2 | -2.06 -0.36 2.15 | -0.04 -0.03 -0.06 | 0.11 0.01 | -0.65 -0.65", "As3 | 0.47 2.22 2.25 | -0.08 -0.11 -0.15 | 0.44 0.01 | -0.58 -0.65", "Ga4 | -3.56 -1.87 0.92 | -0.04 -0.03 0.03 | 0.03 0.00 | 0.78 0.77", "Ga5 | 1.91 3.63 0.83 | -0.01 -0.02 0.12 | 0.03 0.00 | 0.79 0.77", "As4 | 3.31 2.19 -0.58 | -0.01 0.03 0.03 | 0.00 0.00 | -0.83 -0.83", "Ga6 | 1.93 0.84 3.65 | -0.03 0.11 -0.05 | 0.02 0.00 | 0.79 0.77", "Ga7 | -0.88 3.67 3.67 | 0.11 -0.06 -0.07 | 0.02 0.00 | 0.79 0.78", "As5 | 0.53 5.09 -0.58 | 0.03 -0.02 0.03 | 0.00 0.00 | -0.82 -0.83", "As6 | 0.55 -0.58 5.10 | 0.01 0.03 -0.04 | 0.00 0.00 | -0.82 -0.83", "As7 | -2.29 2.27 5.11 | 0.03 0.00 -0.04 | 0.00 0.00 | -0.83 -0.83"]}, "curves_in_HSE06": {"columns": "x | Q in u½Å | the cell's energy in eV above its own minimum, of C_As–v_Ga(-2) | of C_As–v_Ga(-3). Brackets mark a point that the curve leaves out, as one charge's electrons are changing their state there or before it, and a dash one that wasn't obtained.", "points": ["-3.78 | -12.00 | 2.584 | –", "-2.78 | -8.83 | 1.394 | (2.563)", "-1.87 | -5.94 | 0.615 | 1.651", "-1.00 | -3.18 | 0.167 | 0.831", "0.00 | 0.00 | 0.000 | 0.210", "0.25 | 0.79 | 0.009 | 0.118", "0.50 | 1.59 | 0.034 | 0.053", "0.75 | 2.38 | 0.072 | 0.013", "1.00 | 3.18 | 0.121 | 0.000", "1.82 | 5.77 | (0.359) | 0.139", "2.70 | 8.56 | (0.847) | 0.598", "3.60 | 11.44 | – | 1.393", "4.58 | 14.53 | – | 2.575"]}, "host_crystal": {"primitive_cell_Å": ["2.8340 -2.8341 0.0000", "-2.8340 0.0000 -2.8340", "2.8340 2.8341 0.0000"], "supercell_matrix": [[3, 6, 3], [3, 0, 3], [3, 0, -3]], "nearest_image_Å": 17, "means_over_directions_in_r²SCAN": {"optical_permittivity": 11.67, "static_permittivity": 13.6, "mean_longitudinal_optical_phonon_meV": 36}, "masses_of_one_band_and_valley_in_HSE06": {"electron": {"density_of_states": 0.061, "harmonic_mean": 0.061}, "hole": {"density_of_states": 0.58, "harmonic_mean": 0.13}}}, "notes_on_the_results": {"notes_with_values_in_HSE06_unless_they_name_another_method": ["In the search for starts this pair at -2 and -3 lay above its separated parts at every Fermi level, so there it isn't bound, and would last only while they can't move.", "In this host bonds that should be equal can come out slightly unequal. "]}, "run_times": ["HSE06 relaxation and search for lower electronic states in our DFT code (215 atoms): 2,507 s on 32 vCPUs (AMD EPYC 9755).", "HSE06 relaxation and search for lower electronic states in our DFT code, 2 runs (215 atoms): 39 to 76 s each on one H100.", "HSE06 in our DFT code: both charges' relaxations, the points of both curves, and the searches for lower electronic states (215 atoms): 487 s on one H100.", "HSE06 relaxation of the perfect supercell, and band edges in the primitive cell, in our DFT code (216 atoms): 14 s on one H200.", "HSE06 electron–phonon couplings with the band edges in our DFT code (215 atoms): 372 s on one H100.", "DD-r²SCAN in our DFT code: both charges' relaxations, the points of both curves, and the searches for lower electronic states (215 atoms): 419 s on one H100.", "DD-r²SCAN relaxation of the perfect supercell, and band edges in the primitive cell, in our DFT code (216 atoms): 16 s on one H200.", "HISS in our DFT code: both charges' relaxations, the points of both curves, and the searches for lower electronic states (215 atoms): 442 s on one H100.", "HISS relaxation of the perfect supercell, and band edges in the primitive cell, in our DFT code (216 atoms): 31 s on one H200.", "r²SCAN in our DFT code: both charges' relaxations, the points of both curves, and the searches for lower electronic states (215 atoms): 1,934 s on 32 vCPUs (AMD EPYC).", "r²SCAN relaxation of the perfect supercell, and band edges in the primitive cell, in our DFT code (216 atoms): 43 s on 32 vCPUs (Intel Xeon)."]}